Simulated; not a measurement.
{"formula": "NaLuBeSe3", "space_group": "Cmcm", "property": "relaxed structure and formation energy", "method": {"name": "r²SCAN", "program": "dft", "known_error": "On compounds other than oxides and halides in our tests, it missed measured formation enthalpies by 0.06 eV per atom and volumes by 1.6% on average. Its competing phases and elements may have used any of our builds. Put on one zero, their energies agreed within 0.13 meV per atom in nine of ten, but about one magnetic run in fifty ended in another state."}, "notes": ["A learned potential took the relaxation's first steps, and DFT finished it. No distortion of lower symmetry was looked for, except any that an order of spins or orbitals brings, so the crystal may be unstable against one.", "The hull is built from a list of measured and predicted phases of these elements, in the same method. Most of those were relaxed by a learned potential and then loosely by DFT, which in a few left the potential's cell as it was.", "A label such as Se1 counts that element's sites, in the structure's order.", "Our list of phases has no other structure of this formula, so none was compared.", "The gap in r²SCAN is typically 20 to 30% too narrow, by our tests."], "structure": {"cell": {"a": 3.889, "b": 13.394, "c": 10.639}, "sites": [["Na", "4c", 0, 0.2479, 0.25], ["Lu", "4a", 0, 0, 0], ["Be", "4c", 0, 0.535, 0.25], ["Se", "4c", 0, 0.93, 0.25], ["Se", "8f", 0, 0.3681, 0.5804]], "relaxed_in": "r²SCAN", "before_relaxation": {"source": "a calculated one from the Open Quantum Materials Database", "space_group": "Cmcm", "cell": {"a": 3.887, "b": 13.518, "c": 10.651}, "sites": [["Na", "4c", 0, 0.249, 0.25], ["Lu", "4a", 0, 0, 0], ["Be", "4c", 0, 0.5346, 0.25], ["Se", "4c", 0, 0.9304, 0.25], ["Se", "8f", 0, 0.368, 0.5805]]}}, "values": {"formation_energy_eV_per_atom": -1.523, "energy_above_hull_meV_per_atom": 79, "cohesive_energy_eV_per_atom": 4.32, "band_gap_eV": 2.52, "gap_is_direct": false, "least_direct_gap_eV": 2.61, "density_g_per_cm3": 5.32, "volume_Å3_per_atom": 23.09, "magnetic_order": "none", "dimensions_of_bonding": 3, "is_polar": false, "nearest_neighbours_Å": {"Be–Se": 2.22, "Lu–Se": 2.76, "Na–Se": 3.07}, "neighbours": {"Na": "6 Se (4 at 3.07 and 2 at 3.12 Å) [distorted NaSe₆ trigonal prism]", "Lu": "6 Se (4 at 2.76 and 2 at 2.82 Å) [LuSe₆ octahedron, angles 85 to 95°]", "Be": "4 Se (2 at 2.22 and 2 at 2.40 Å) [BeSe₄ tetrahedron]", "Se1": "2 Be at 2.40 Å (108° apart), 2 Lu at 2.82 Å and 2 Na at 3.12 Å", "Se2": "1 Be at 2.22 Å, 2 Lu at 2.76 Å and 2 Na at 3.07 Å"}, "shortest_distances_of_other_pairs_Å": {"Lu–Be": 3.33, "Na–Be": 3.45, "Na–Na": 3.89, "Lu–Lu": 3.89, "Be–Be": 3.89}, "lowest_mixture_of_other_formulas": [{"formula": "NaLuSe2", "space_group": "R-3m", "share_of_atoms": 0.667, "formation_energy_eV_per_atom": -1.933, "structure_is_by_analogy": true}, {"formula": "BeSe", "space_group": "F-43m", "share_of_atoms": 0.333, "formation_energy_eV_per_atom": -0.939, "structure_is_from": "the Materials Project"}], "energy_above_that_mixture_meV_per_atom": 79}, "notes_on_the_results": {"notes": ["Through its 6 Se, Na shares faces with 2 Na, edges with 2 Lu and 3 Be, and corners with 8 Lu and 2 Be. Through its 6 Se, Lu shares edges with 2 Na, 2 Lu and 4 Be, and corners with 8 Na and 2 Lu (Lu–Se–Lu 141°). Through its 4 Se, Be shares edges with 3 Na and 4 Lu, and corners with 2 Na and 2 Be (Be–Se–Be 108°).", "The formation energy is relative to bcc Na, hcp Lu (ferromagnetic in r²SCAN, unlike the real metal; the moments lower that metal by about 25 meV per Lu atom), hcp Be and trigonal Se.", "No moments survive from a start with parallel spins.", "The band gap is indirect, from Γ to the zone-boundary point k = (0, 1, 0). The least direct gap lies at the zone-boundary point k = (0, 1, 0). Here k is in the reciprocal axes of the conventional cell."]}, "run_times": {"relaxation_and_ground_state": ["The learned potential PET-MAD, first guess at the structure, which DFT may not use (12 atoms): 11 s on 4 vCPUs (Intel Xeon).", "r²SCAN single point, 2 runs (12 atoms): 23 s (48 k-points, spin-polarised) and 24 s (180 k-points) on 4 vCPUs (Intel Xeon).", "r²SCAN relaxation (12 atoms, 48 k-points, 4 steps): 21 s on 4 vCPUs (Intel Xeon).", "r²SCAN single point with band energies (12 atoms, 48 k-points, bands at 66 k-points): 6 s on 16 vCPUs (Intel Xeon).", "r²SCAN single point with band energies, 2 runs (12 atoms, 48 k-points): 15 s (bands at 7 k-points) and 19 s (bands at 26 k-points) on 4 vCPUs (Intel Xeon).", "Together these used 9.1 vCPU-minutes."]}}